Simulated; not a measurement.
{"formula": "Ca7Sb3O2", "space_group": "I4/mmm", "property": "relaxed structure and formation energy", "method": {"name": "r²SCAN", "program": "dft", "known_error": "On compounds other than oxides and halides in our tests, it missed measured formation enthalpies by 0.06 eV per atom and volumes by 1.6% on average. Its competing phases and elements may have used any of our builds. Put on one zero, their energies agreed within 0.13 meV per atom in nine of ten, but about one magnetic run in fifty ended in another state."}, "notes": ["A learned potential took the relaxation's first steps, and DFT finished it. No distortion of lower symmetry was looked for, except any that an order of spins or orbitals brings, so the crystal may be unstable against one.", "The values with spin–orbit coupling rest on a further run, with no atom moved. All the others leave it out.", "The hull is built from a list of measured and predicted phases of these elements, in the same method. Most of those were relaxed by a learned potential and then loosely by DFT, which in a few left the potential's cell as it was.", "The states at the Fermi level are averaged over about 0.1 eV.", "A label such as Ca1 counts that element's sites, in the structure's order.", "The formation energy is relative to fcc Ca, rhombohedral Sb and O₂ molecules.", "Our list of phases has no other structure of this formula, so none was compared."], "structure": {"cell": {"a": 4.708, "c": 26.18}, "sites": [["Ca", "2a", 0, 0, 0], ["Ca", "4e", 0, 0, 0.1993], ["Ca", "8g", 0, 0.5, 0.0939], ["Sb", "2b", 0, 0, 0.5], ["Sb", "4e", 0, 0, 0.3205], ["O", "4e", 0, 0, 0.0898]], "relaxed_in": "r²SCAN", "before_relaxation": {"source": "a calculated one from the Alexandria database", "space_group": "I4/mmm", "cell": {"a": 4.724, "c": 26.605}, "sites": [["Ca", "2a", 0, 0, 0], ["Ca", "4e", 0, 0, 0.2009], ["Ca", "8g", 0, 0.5, 0.0945], ["Sb", "2b", 0, 0, 0.5], ["Sb", "4e", 0, 0, 0.3206], ["O", "4e", 0, 0, 0.0886]]}}, "values": {"formation_energy_eV_per_atom": -1.843, "energy_above_hull_meV_per_atom": 54, "cohesive_energy_eV_per_atom": 4.17, "band_gap_eV": 0.0, "states_at_fermi_level_per_eV_per_atom": 0.3, "unenhanced_sommerfeld_coefficient_mJ_per_K2_per_mol_of_atoms": 0.71, "density_g_per_cm3": 3.88, "volume_Å3_per_atom": 24.18, "magnetic_order": "none", "formation_energy_with_spin_orbit_eV_per_atom": -1.842, "band_gap_with_spin_orbit_eV": 0.0, "states_at_fermi_level_with_spin_orbit_per_eV_per_atom": 0.3, "dimensions_of_bonding": 3, "is_polar": false, "nearest_neighbours_Å": {"Ca–O": 2.35, "Ca–Sb": 3.17}, "neighbours": {"Ca1": "2 O at 2.35 Å (180° apart) and 4 Sb at 3.33 Å", "Ca2": "1 O at 2.87 Å and 5 Sb (1 at 3.17 and 4 at 3.37 Å)", "Ca3": "2 O at 2.36 Å (175° apart), 4 Sb (2 at 3.25 and 2 at 3.40 Å) and 6 Ca (4 at 3.33 and 2 at 3.40 Å)", "Sb1": "12 Ca (4 at 3.33 and 8 at 3.40 Å) [cuboctahedron]", "Sb2": "9 Ca (1 at 3.17, 4 at 3.25 and 4 at 3.37 Å)", "O": "6 Ca (1 at 2.35, 4 at 2.36 and 1 at 2.87 Å) [OCa₆ octahedron, uneven bonds]"}, "lowest_mixture_of_other_formulas": [{"formula": "Ca4Sb2O", "space_group": "I4/mmm", "share_of_atoms": 0.875, "formation_energy_eV_per_atom": -1.861, "structure_is_from": "the Materials Project"}, {"formula": "CaO", "space_group": "Fm-3m", "share_of_atoms": 0.083, "formation_energy_eV_per_atom": -3.219, "structure_is_from": "the Materials Project"}, {"formula": "Ca", "share_of_atoms": 0.042}], "energy_above_that_mixture_meV_per_atom": 54}, "notes_on_the_results": {"notes": ["The relaxed crystal is itself among the listed phases, one from Alexandria.", "No moments survive from a start with parallel spins."]}, "run_times": {"relaxation_and_ground_state": ["The learned potential PET-MAD, first guess at the structure, which DFT may not use (12 atoms): 12 s on 4 vCPUs (AMD EPYC).", "r²SCAN single point, 4 runs (12 atoms): from 8 s (128 k-points, light settings) to 22 s (49 k-points, spin-polarised) on 4 vCPUs (AMD EPYC), summing to 69 s.", "r²SCAN relaxation (12 atoms, 128 k-points, 5 steps): 9 s on 16 vCPUs (AMD EPYC).", "r²SCAN single point with band energies (12 atoms, 144 k-points, bands at 87 k-points): 12 s on 16 vCPUs (AMD EPYC).", "r²SCAN single point with density of states (12 atoms, 72 k-points, 576-point k-mesh for the density of states): 25 s on 4 vCPUs (AMD EPYC).", "r²SCAN+SOC single point with density of states (12 atoms, 72 k-points, 576-point k-mesh for the density of states): 25 s on 16 vCPUs (AMD EPYC).", "Together these used 19 vCPU-minutes."]}}